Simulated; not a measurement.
{"formula": "ZnTe", "space_group": "F-43m", "property": "the thermal expansion, the Grüneisen parameter, and the volume and bulk modulus when warm", "method": {"name": "quasi-harmonic phonons, starting from the crystal as relaxed in r²SCAN+rVV10", "program": "The DFT code; the learned potential PET-OMAD; the learned potential PET-MAD; the learned potential PET-OMat", "settings": {"functional": "r2SCAN", "axes": false}, "run_in": "r²SCAN+rVV10", "by_quantity": ["bulk modulus: r²SCAN+rVV10, Reuss's bound at 300 K", "Grüneisen parameter, linear thermal expansion: r²SCAN+rVV10, quasi-harmonic to first order, at 300 K", "heat capacity: r²SCAN+rVV10, quasi-harmonic to first order, at constant pressure, with the electrons' part, if any, at 300 K", "mean linear thermal expansion: r²SCAN+rVV10, quasi-harmonic to first order"], "in_general": "Phonons at a few wavevectors are calculated with the crystal pulled and pushed, after relaxing it in the chosen functional. Grüneisen's relation gives the expansion, at the volume of 0 K. Further anharmonicity and magnetic disorder are left out. For 50 simple crystals at 300 K, PBEsol and r²SCAN were typically 5–10% off measurement, and one time in ten a quarter off (Adachi, 2009; Corruccini and Gniewek, 1961; others). The DFT code gives the forces and stresses. Our own scripts take the compliance and the phonons by finite differences, and sum over the modes. Learned potentials, on structures that they relaxed, usually guide the choice of wavevectors and swelling.", "caveats": ["Learned potentials only chose its wavevectors and screened its stability.", "This first-order formula was chosen here over the full quasi-harmonic one because it matched measured expansions better, and this crystal may have been among those compared."]}, "caution": "Some of these results are doubtful; see the notes after them.", "values": {"mean_linear_thermal_expansion_at_300_K_by_r²SCAN+rVV10_in_10⁻⁶/K": 8.2, "mean_linear_thermal_expansion_from_300_to_1000_K_by_r²SCAN+rVV10_in_10⁻⁶/K": 8.6, "mean_Grüneisen_parameter_at_300_K_by_r²SCAN+rVV10": 0.9, "thermal_pressure_coefficient_at_300_K_by_r²SCAN+rVV10_in_MPa/K": 1.27, "Reuss_bulk_modulus_at_300_K_by_r²SCAN+rVV10_in_GPa": "50.7 (and 52.4 at 0 K without vibrations)", "heat_capacity_at_constant_pressure_at_300_K_by_r²SCAN+rVV10_in_J/(K·mol_of_atoms)": 24.2, "volume_at_300_K_with_vibrations_by_r²SCAN+rVV10_in_Å³_per_atom": "28.36 (and 28.13 without them)", "mean_linear_thermal_expansion_at_300_K_in_the_full_quasi-harmonic_approximation_by_r²SCAN+rVV10_in_10⁻⁶/K": 8.6, "share_of_the_positive_part_of_the_expansion_at_300_K_that_modes_with_a_negative_Grüneisen_parameter_cancel_by_r²SCAN+rVV10_in_%": 16}, "structure": {"cell": {"a": 6.082}, "sites": [["Zn", "4a", 0, 0, 0], ["Te", "4c", 0.25, 0.25, 0.25]], "relaxed_in": "r²SCAN+rVV10", "starting_structure": "a measured one from the Crystallography Open Database"}, "notes_on_the_results": {"notes": ["Thermal expansion, quasi-harmonic to first order, in the DFT code with r²SCAN+rVV10. The phonons are frozen waves at 6 special wavevectors, in supercells of up to 12 atoms, with the crystal pulled and pushed by up to 0.8%. As a check, a set that samples the zone more coarsely (5 special wavevectors, in supercells of up to 8 atoms) gives a mean coefficient of 8.3 × 10⁻⁶/K and a mean Grüneisen parameter of 0.91. Both sets were chosen by the learned potentials PET-OMAD and PET-MAD, which give 8.7 and 8.6 × 10⁻⁶/K for the mean coefficient, on structures that the potentials relaxed and DFT didn't.", "At 300 K the mean linear coefficient is 8.2 × 10⁻⁶/K. The mean coefficient is 5.0 at 100 K, 7.6 at 200 K, 8.4 at 400 K, 8.5 at 500 K, 8.6 at 700 K, 8.7 at 1000 K and 8.7 at 1300 K, and averages 8.6 from 300 to 1000 K. The modes and the stiffness are kept as at 0 K, so a real crystal's coefficient usually rises further when hot.", "At 300 K the coefficient is the mean Grüneisen parameter, 0.90, times the heat capacity, 1.41 J/(K cm³), over three times the bulk modulus, 51.7 GPa by Reuss's bound, all at the volume that zero-point motion gives at 0 K. The first two multiply to the thermal pressure coefficient, by which the pressure rises at fixed volume: 1.27 MPa/K. The full quasi-harmonic approximation, which lets the crystal soften as it swells and here, as a simplification, takes each frequency as a straight line in the strain, gives 8.6 × 10⁻⁶/K, and in insulators tends to overshoot.", "The lowest third of the modes, at 56 cm⁻¹ on average and with 57% of their kinetic energy on Te, have a Grüneisen parameter of −0.44, and add −1.4 × 10⁻⁶/K to the mean coefficient. For the middle third (146 cm⁻¹, 54% on Te) those are 1.43 and 4.3, and for the highest (183 cm⁻¹, 61% on Zn) 1.77 and 5.3. In the coarser set of wavevectors the parameters differ from these by up to 0.04, and the frequencies by up to 4%. Modes with a negative Grüneisen parameter cancel 16% of what the rest adds. In the coarser set that share is 15%.", "Zero-point motion changes the static crystal's volume by +0.35%, and warming to 300 K by a further +0.48%, which makes 28.36 Å³ per atom. That takes the bulk modulus from the static crystal's 52.4 GPa to 50.7. The heat capacity at 300 K is 24.0 J/(K·mol of atoms) at constant volume, and 24.2 at constant pressure.", "The calculated modes' frequencies follow, in cm⁻¹ at the volume of 0 K, with each one's Grüneisen parameter under an even pressure in brackets. At q = (1/6, 1/6, 1/6), which stands for 7.4% of the zone: 2 × 27 (−0.32), 63 (1.20), 2 × 179 (1.79), 203 (1.23). At L, which stands for 3.7% of the zone: 2 × 42 (−1.51), 138 (0.75), 2 × 179 (1.94), 180 (1.65). At q = (1/2, 1/6, 1/6), which stands for 22.2% of the zone: 47 (−0.68), 55 (0.02), 100 (1.17), 177 (1.96), 177 (1.95), 195 (1.26). At q = (1/2, 1/2, 1/6), which stands for 22.2% of the zone: 48 (−0.87), 65 (0.00), 120 (1.01), 175 (1.80), 177 (1.97), 187 (1.62). At q = (5/6, 1/6, 1/6), which stands for 22.2% of the zone: 55 (−1.24), 68 (−0.40), 132 (1.35), 176 (1.64), 177 (2.11), 184 (1.67). At q = (5/6, 1/2, 1/6), which stands for 22.2% of the zone: 62 (−0.44), 76 (−0.09), 128 (1.23), 168 (1.50), 178 (2.08), 186 (1.91). Here q is in the reciprocal axes of the conventional cell.", "In DFT the crystal is stable at the wavevectors that were calculated, near the volume that zero-point motion gives it, and hasn't been tested elsewhere. It is stable throughout the zone in the learned potentials PET-OMAD, PET-MAD and PET-OMat, on structures that the potentials relaxed and DFT didn't. Left out are defects, melting and other changes of phase, and any anharmonicity beyond the modes' shift with strain."]}, "run_times": {"this_calculation": ["The learned potential PET-OMAD, relaxation, and quasi-harmonic phonons in supercells (2-atom unit cell): 21 s on 4 vCPUs (AMD EPYC).", "The learned potential PET-MAD, relaxation, and quasi-harmonic phonons in supercells (2-atom unit cell): 32 s on 4 vCPUs (AMD EPYC).", "The learned potential PET-OMat, relaxation, and quasi-harmonic phonons in supercells (2-atom unit cell): 21 s on 4 vCPUs (AMD EPYC).", "r²SCAN+rVV10 single point, 28 runs: from 4 s (2 atoms, 7×7×7 k-mesh) to 5.2 min (8 atoms, 112 k-points) on 4 vCPUs (Intel Xeon), summing to 88 min.", "r²SCAN+rVV10 single point, 36 runs: from 45 s (12 atoms, 84 k-points) to 4.0 min (12 atoms, 100 k-points) on 16 vCPUs, summing to 55 min.", "Together these used 20 vCPU-hours."]}}